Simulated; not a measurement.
{"formula": "Zr4ZnSn", "space_group": "P4/mcc", "property": "Bader charges", "method": {"name": "r²SCAN, with Bader's analysis of the density", "program": "our DFT code", "known_error": "In our tests on over 100 crystals, our DFT code's and VASP's mean charges of an element differed by 0.01 e in the median, and by about 0.3 e at most, in perchlorates, where our DFT code's match a calculation with all the electrons."}, "notes": ["A Bader charge is not an oxidation state: in a salt it's usually smaller, and in an alloy it also counts how the atoms share the space.", "Our own script averages the atoms' charges, and gives any maximum of the density on a bond between two like atoms of a non-metal or metalloid to those atoms.", "Electrons between the atoms, as in an electride, count as an atom's unless the density has a maximum there.", "The values leave out spin–orbit coupling."], "values": {"mean_charges_e": {"Zr": 0.74, "Zn": -1.51, "Sn": -1.46}, "mean_basin_volumes_Å3": {"Zr": 20.1, "Zn": 21.8, "Sn": 27.1}}, "structure": {"cell": {"a": 6.779, "c": 5.626}, "sites": [["Zr", "8m", 0.1428, 0.3397, 0], ["Zn", "2a", 0, 0, 0.25], ["Sn", "2c", 0.5, 0.5, 0.25]], "relaxed_in": "r²SCAN", "starting_structure": "a calculated one from the Alexandria database"}, "ground_state": {"method": "r²SCAN", "program": "our DFT code", "energy_above_hull_meV_per_atom": 68, "magnetic_order": "none"}, "run_times": {"this_property": ["Our DFT code, r²SCAN single point with Bader charges (12 atoms, 360 k-points): 71 s on 4 vCPUs (Intel Xeon)."]}}